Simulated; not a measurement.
{"formula": "SrSnO3", "space_group": "P2_1/c", "property": "effective masses", "method": {"name": "r²SCAN without spin–orbit coupling or phonons, as the bare bands' conductivity masses, averaged over each edge's carriers at 300 K", "program": "The DFT code and BoltzTraP2 26.3.1", "known_error": "We have no test on bands as narrow as its holes', whose masses depend strongly on the functional, and whose real carriers often hop as small polarons, while in our tests the electrons' masses of 12 semiconductors were 8% off HSE06's."}, "notes": ["A carrier's mass is the harmonic mean over directions.", "The distance to the next band is the least at one k-point, among the states within 0.1 eV of the edge.", "Coordinates of k are in the reciprocal axes of the conventional cell.", "The remaining notes are on the crystal's structure and ground state.", "The gap in r²SCAN is typically 20 to 30% too narrow, by our tests."], "values": {"electron_mass_mₑ": 0.36, "electron_masses_by_direction_mₑ": {"at 7° from [10−1]": 0.38, "across that direction": 0.35}, "electron_density_of_states_mass_mₑ": 0.35, "effective_density_of_conduction_states_at_300_K_per_cm3": 5.2e+18, "conduction_bottom_at": "Γ", "distance_to_the_next_conduction_band_eV": 2.37, "hole_mass_mₑ": 4.1, "hole_masses_by_direction_mₑ": {"at 9° from a": 2.6, "at 9° from the normal to the ab plane": 5.9, "along b": 5.9}, "hole_density_of_states_mass_mₑ": 6.2, "effective_density_of_valence_states_at_300_K_per_cm3": 3.9e+20, "valence_top_at": "near k = (0.5, 0.43, 0)", "distance_to_the_next_valence_band_eV": 0.0}, "structure": {"cell": {"a": 7.359, "b": 5.479, "c": 7.537, "beta": 113.3}, "sites": [["Sr", "4e", 0.1224, 0.2505, 0.1364], ["Sn", "4e", 0.4095, 0.7399, 0.3827], ["O", "4e", 0.1282, 0.6806, 0.7192], ["O", "4e", 0.3194, 0.0876, 0.9605], ["O", "4e", 0.4356, 0.5621, 0.1379]], "relaxed_in": "r²SCAN", "starting_structure": "a calculated one from the Alexandria database"}, "ground_state": {"method": "r²SCAN", "program": "dft", "energy_above_hull_meV_per_atom": 76, "magnetic_order": "none"}, "notes_on_the_results": {"notes": ["The remaining notes are on the crystal's structure and ground state.", "The crystal lies 76 meV per atom above another structure of this formula, a measured one (COD 9014162) in space group Pnma."]}, "run_times": {"this_property": ["r²SCAN single point with band energies, 6 runs (20 atoms, 36 k-points): from 9 s (bands at 52 k-points) to 21 s (bands at 320 k-points) on 16 vCPUs (AMD EPYC), summing to 92 s.", "r²SCAN single point with band energies (20 atoms, 36 k-points, bands at 1 k-point): 10 s on 4 vCPUs (AMD EPYC).", "BoltzTraP2, band interpolation and Boltzmann transport (20 atoms, 10 bands, 626 irreducible k-points): 30 s on 4 vCPUs (AMD EPYC).", "Together these used 27 vCPU-minutes."]}}